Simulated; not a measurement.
{"title": "F₂ breaking the Ge–Si back bond of (*Si)₂(*SiH)GeH, on Si₀.₅Ge₀.₅(100)-(2×1), with one H on each dimer atom, at site 3", "sort": "cleavage of a back bond", "process": "chemical etching, by neutral molecules or atoms in a vacuum, with no ions, light or solvent", "equation": "(*Si)₂(*SiH)GeH + F₂(g) → (*Si)(*SiH)GeHF + *SiF", "notation": "A star marks an atom that is bound to the rest of the solid, a dot a dangling bond, and (g) one molecule or atom in the gas.", "surface": "Si₀.₅Ge₀.₅(100)-(2×1), with one H on each dimer atom.", "molecules": ["F₂, fluorine"], "series": [{"series": "A molecule breaks one of a surface atom's bonds (the proton's relay: none; the surface: Si₀.₅Ge₀.₅(100)-(2×1), with one H on each dimer atom; the site: 3; the bond: to *Si (a back bond); the atom's end groups: H; the atom's bonds to the solid: 3)", "what_changes": "the etchant", "here": "F₂"}, {"series": "A molecule breaks one of a surface atom's bonds (the etchant: F₂; the proton's relay: none; the surface: Si₀.₅Ge₀.₅(100)-(2×1), with one H on each dimer atom; the site: 3; the atom's end groups: H; the atom's bonds to the solid: 3; the kind of bond: one to the solid)", "what_changes": "the bond", "here": "to *Si (a back bond)"}, {"series": "A molecule breaks one of a surface atom's bonds (the etchant: F₂; the proton's relay: none; the atom's end groups: H; the atom's bonds to the solid: 3; the kind of bond: one to the solid)", "what_changes": "the surface and its site, and where an atom has unlike bonds the one that breaks", "here": "Si₀.₅Ge₀.₅(100)-(2×1), with one H on each dimer atom; site 3; (*Si)₂(*SiH)GeH; bond to *Si (a back bond)"}], "method": {"slab": "The slab was cut from the bulk crystal, with 7 atomic layers and an H-capped back. The lowest 2 layers and their H are held. For this record DFT relaxed all but the 32 held atoms of the slab's 80 (Ge₂₈Si₂₈H₂₄), in a periodic cell of 11.07 by 11.07 Å at 90° (1.22 nm²) that is 25 Å high.", "dft": "Plane-wave PAW DFT, with a cutoff of 570 eV (around which the plane waves fade out), a 2×2 mesh of k-points shifted from Γ by 0.5 and 0.5 of a step, Gaussian smearing of 0.01 eV and a dipole correction. Each gas is one molecule in a box, at the same cutoff. Structures were converged on r²SCAN+rVV10's own forces, to 0.03 eV/Å unless a doubt says otherwise, by our optimiser, in which a learned potential only chooses the next point. Each energy is then a single point with a search for lower electronic states, magnetic ones included. The values in HSE06-D3(BJ), rev-vdW-DF2, RPBE and ωB97M-V are such single points on r²SCAN+rVV10's structures, and not those methods' own minima or saddles. RPBE has no dispersion term, so can put a state that dispersion binds, as it does a large adsorbed molecule, far too high.", "search": "Paths were searched with the potential PET-MAD (PET-MAD-S 1.6, learned from r²SCAN without spin), with D3(BJ) added. From 2 choices of reacting atoms it relaxed 80 poses with the bonds half made, tried to climb from 16 of them to saddles, and drove the bonds from 26 other starts, and found 0 paths. A path, or another reaction altogether, may exist. Beside those counts, a second search from 40 new starts, with another learned potential, offered DFT no further path. Paths that begin after some other reaction were refused. That was so for 9 of the first search's tries, so another reaction may come first. Products with no other broken bond were also sought from every side of the bond. In a further try DFT led the etchant to the bond along 2 open lines, which PET-MAD had helped to choose. On a line, one of the etchant's atoms was held near points 0.2 Å apart while the rest relaxed roughly, and was then let go. Saddles were sought freely from the humps of any line that ended as asked. Of 2 starts, none gave the step's new bonds with no other change, and 2 took the etchant to another atom or bond.", "zero_point_terms": "They are harmonic, from the vibrations of 14 atoms at and around the reacting bonds, with all the others held."}, "known_errors": ["Where 17 saddles from the same search were set against experiments, mostly for small molecules on silicon and metals, r²SCAN+rVV10's energy from the gas was off by 0.38 eV on average (70% of their mean size), and too low in 16. Against seven measured activation energies of eliminations from silanes, halodisilanes and germanes in the gas, r²SCAN+rVV10 with zero-point terms was off by 0.18 eV on average (8%), and missed our mark on the changes between like reactions (0.28 eV off, or about 100% of their mean size). On those molecules ωB97M-V (7%) and CCSD(T) (5%) met our marks. The highest step of one atom's removal didn't predict the measured activation energies of eight whole etches of Si and SiO₂, and missed our mark. Three of those, all by halogens or their atoms, had a stage for which no path to a stable product was found, and the other five were off by 0.8 eV on average (about 80%).", "In a random 44 steps with a whole barrier, a harder search from another seed moved that by a mean 0.04 eV (3%), and lowered no highest saddle by over 0.05 eV, but in two it found only a barrier 0.3 or 0.5 eV (5 or 48%) higher. Of eight with a partial or stray path, it lowered one by 1.05 eV (75% of those barriers' mean). Of 11 with no barrier, it gave a saddle in one. ", "Energies are electronic ones, extrapolated to no smearing, with no zero-point, thermal or entropy terms and no spin–orbit coupling. They hold for this slab and coverage, and the slab's size wasn't varied for this case."], "doubts": ["In this step both of the molecule's halves form new bonds. A step in which one atom is taken and the rest escapes as a radical wasn't searched, and may be easier.", "The alloy is one random arrangement, with each layer half Ge and every dimer Si–Ge, whereas Ge gathers at a real face."], "reacting_bonds": {"mechanism_searched": "The reacting Ge atom gains F, and the Si atom from which it parts gains F.", "where_the_product's_search_began": "directly", "bonds_to_form": ["Ge50–F81", "Si42–F82"], "bonds_to_break": ["F81–F82", "Ge50–Si42"]}, "outcome": "No path for this step was found, so the barrier is unknown. The search ended thus: “The search with the potential found no path.” The product is the lowest that a separate search with the potential found, relaxed by DFT. That was the first search's, and a lower one was then found.", "values": [{"quantity": "barrier", "definition": "No path was found.", "eV": null}, {"quantity": "reaction energy", "definition": "The energy of the surface after the step less that of the reactants apart. It's negative where the step releases energy.", "eV": {"r²SCAN+rVV10": -6.15, "HSE06-D3(BJ)": -5.92, "rev-vdW-DF2": -5.87, "RPBE": -5.36, "ωB97M-V": -6.2}, "agreement": "The slab's 4 methods with dispersion agree on the sign, and span 0.33 eV, or 5% of r²SCAN+rVV10's value. RPBE, without dispersion, has the same sign as r²SCAN+rVV10.", "zero_point_term_to_add_eV": {"r²SCAN+rVV10": 0.06}}, {"quantity": "reaction energy to the lowest product found", "definition": "The same equation's energy, to the lowest product found, which was built from another form of it by exchanging the places of unlike groups on one or two atoms, and relaxed by DFT. No path to that product was calculated. This case's series take this value. Its route or site: directly. In it Si42 is bonded to F82, Si49, Si34 and Si37; Ge50 is bonded to H74, F81, Si53 and Si47; F81 is bonded to Ge50; F82 is bonded to Si42.", "eV": {"r²SCAN+rVV10": -6.39, "HSE06-D3(BJ)": -6.13, "rev-vdW-DF2": -6.08, "RPBE": -5.51, "ωB97M-V": -6.46}, "agreement": "The slab's 4 methods with dispersion agree on the sign, and span 0.38 eV, or 6% of r²SCAN+rVV10's value. RPBE, without dispersion, has the same sign as r²SCAN+rVV10."}], "states": {"about": "All of these are r²SCAN+rVV10's, unless a key names another method. An atom's number is its place in the cell, and a bonded neighbour is any atom within about 1.3 times the sum of the covalent radii, which at a saddle can be a mere contact. Energies count from the surface before the step, with any arriving gas far away. Stiff vibrations are the harmonic ones above 1300 cm⁻¹, of the atoms around the reacting bonds alone. Bader's charges are left out where their basins were doubtful, and on a slab with covalent bonds between like atoms, where their signs can mislead. Löwdin's are on another scale, and are too positive by the electrons that their orbitals miss, as their mean shows. A slab's gap and edges are those of the whole thin slab at its k-points, surface states and underside included, so they aren't the material's own. Those points omit Γ, so they can overstate even the slab's gap, and serve only to compare states. Where a molecule has no bound empty level, its LUMO is a state of its box. The dipole is the whole cell's, and is positive where its positive end is on top.", "in_order": [{"state": "the surface before the step", "is": "a minimum", "lengths_Å": {"Ge50–Si42": 2.41}, "stiff_vibrations_per_cm": [2062, 2159, 2161], "bonded_neighbours_Å": {"Si42": "Si37 2.36, Si49 2.36, Si34 2.39, Ge50 2.41", "Ge50": "H74 1.54, Si47 2.40, Si42 2.41, Si53 2.44"}, "loewdin_charges_e": {"Si42": 0.04, "Ge50": 0.02, "mean of all atoms": 0.03}, "gap_eV": {"r²SCAN+rVV10": 1.68, "HSE06-D3(BJ)": 2.07}, "band_edges_from_the_vacuum_eV": {"r²SCAN+rVV10": {"highest_filled": -5.06, "lowest_empty": -3.38}, "HSE06-D3(BJ)": {"highest_filled": -5.27, "lowest_empty": -3.2}}, "dipole_e_Å": 0.01}, {"state": "the arriving gas", "is": "a molecule of F₂", "lengths_Å": {"F81–F82": 1.4}, "bonded_neighbours_Å": {"F81": "F82 1.40", "F82": "F81 1.40"}, "loewdin_charges_e": {"F81": 0.02, "F82": 0.02, "mean of all atoms": 0.02}, "homo_lumo_gap_eV": {"r²SCAN+rVV10": 4.73, "HSE06-D3(BJ)": 7.19}}, {"state": "the surface after the step", "is": "a minimum", "energy_eV": -6.15, "lengths_Å": {"Ge50–F81": 1.75, "Si42–F82": 1.62, "F81–F82": 2.53, "Ge50–Si42": 3.92}, "stiff_vibrations_per_cm": [2019, 2158, 2181], "bonded_neighbours_Å": {"Si42": "F82 1.62, Si34 2.34, Si49 2.35, Si37 2.36", "Ge50": "H74 1.55, F81 1.75, Si53 2.42, Si47 2.47", "F81": "Ge50 1.75", "F82": "Si42 1.62"}, "loewdin_charges_e": {"Si42": 0.63, "Ge50": 0.65, "F81": -0.49, "F82": -0.47, "mean of all atoms": 0.03}, "gap_eV": {"r²SCAN+rVV10": 1.72, "HSE06-D3(BJ)": 2.14}, "band_edges_from_the_vacuum_eV": {"r²SCAN+rVV10": {"highest_filled": -5.46, "lowest_empty": -3.74}, "HSE06-D3(BJ)": {"highest_filled": -5.68, "lowest_empty": -3.54}}, "dipole_e_Å": -0.24}]}, "structures": {"about": "Positions in Å of the reacting groups and the atoms that hold them, with the vacuum along +z. The minima and saddles are r²SCAN+rVV10's. The slab is periodic in its plane, so two bonded atoms may be printed a cell apart.", "the surface before the step": "Si34 5.54 8.31 12.64; Si37 8.28 5.54 12.36; Si42 6.99 6.84 13.84; Si47 9.78 9.61 13.91; Si49 6.06 5.08 15.11; Ge50 8.80 7.78 15.12; Si53 10.52 6.05 15.13; H74 8.37 8.15 16.55", "the surface after the step": "Si34 5.42 8.30 12.51; Si37 8.29 5.59 12.38; Si42 6.78 6.82 13.72; Si47 9.89 9.60 14.09; Si49 6.04 5.08 15.12; Ge50 9.80 7.97 15.94; Si53 10.80 5.89 15.24; H74 10.81 8.52 16.99; F81 8.40 7.76 16.97; F82 7.54 7.96 14.60"}, "run_times": ["search for the step's paths with the learned potential PET-MAD and D3(BJ), 2 runs (82 atoms): 667 to 3,016 s each on 16 vCPUs (AMD EPYC).", "starts for a second search with the learned potential PET-MAD and D3(BJ), 2 runs (82 atoms): 148 to 217 s each on 8 vCPUs (AMD EPYC).", "searches for saddles and their ends with a learned potential, and not DFT, 2 runs (82 atoms): 28 to 132 s each on one shared H100.", "search for the lowest product with the learned potential PET-MAD and D3(BJ) (82 atoms): 150 s on 16 vCPUs (Intel Xeon).", "r²SCAN+rVV10 relaxation, with the learned potential PET-MAD choosing the steps, 6 runs (80 to 82 atoms): 38 to 118 s each on 16 vCPUs (AMD EPYC, AMD EPYC 9755, Intel Xeon).", "r²SCAN+rVV10 single point, with a search for lower electronic states, 10 runs (80 to 82 atoms): 77 to 893 s each on 16 vCPUs (AMD EPYC, AMD EPYC 9755, Intel Xeon, Intel Xeon 6975P-C).", "r²SCAN+rVV10 relaxation of a molecule in the DFT code, with the learned potential PET-MAD choosing the steps (2 atoms): 16 s on 8 vCPUs (AMD EPYC).", "r²SCAN+rVV10 single point of a molecule in the DFT code, with a search for lower electronic states (2 atoms): 18 s on 8 vCPUs (AMD EPYC).", "rev-vdW-DF2 single point of a molecule in the DFT code, with a search for lower electronic states (2 atoms): 8 s on 8 vCPUs (AMD EPYC).", "RPBE single point of a molecule in the DFT code, with a search for lower electronic states (2 atoms): 5 s on 8 vCPUs (AMD EPYC).", "HSE06-D3(BJ) single point of a molecule in the DFT code, with a search for lower electronic states (2 atoms): 14 s on 8 vCPUs (AMD EPYC).", "ωB97M-V single point of a molecule in the DFT code, with a search for lower electronic states (2 atoms): 33 s on 8 vCPUs (AMD EPYC).", "rev-vdW-DF2 single point, with a search for lower electronic states, 4 runs (80 to 82 atoms): 45 to 751 s each on 16 vCPUs (AMD EPYC, Intel Xeon, Intel Xeon 6975P-C).", "RPBE single point, with a search for lower electronic states, 4 runs (80 to 82 atoms): 48 to 879 s each on 16 vCPUs (AMD EPYC, AMD EPYC 9755, Intel Xeon).", "HSE06-D3(BJ) single point, with a search for lower electronic states (80 atoms): 22 s on one H200.", "ωB97M-V single point, with a search for lower electronic states, 2 runs (80 to 82 atoms): 53 to 58 s each on one H100.", "HSE06-D3(BJ) single point, with a search for lower electronic states, 2 runs (82 atoms): 419 to 490 s each on 16 vCPUs (AMD EPYC).", "ωB97M-V single point, with a search for lower electronic states (82 atoms): 7,440 s on 16 vCPUs (Intel Xeon).", "r²SCAN+rVV10 force constants by finite differences in the DFT code, 4 runs (80 to 82 atoms): 945 to 6,457 s each on 16 vCPUs (AMD EPYC 9755).", "r²SCAN+rVV10 force constants by finite differences in the DFT code (2 atoms): 20 s on 8 vCPUs (AMD EPYC).", "r²SCAN+rVV10 search for saddles and their ends in the DFT code, with the learned potential PET-MAD choosing the steps, 2 runs (82 atoms): 537 to 1,396 s each on 16 vCPUs (AMD EPYC, Intel Xeon).", "search for open lines to the bond with the learned potential PET-MAD and D3(BJ) (82 atoms): 378 s on 16 vCPUs (Intel Xeon).", "r²SCAN+rVV10 search for a direct attack in the DFT code, with the learned potential PET-MAD choosing the steps, 2 runs (82 atoms): 304 to 500 s each on 16 vCPUs (AMD EPYC, Intel Xeon).", "search for an intact product with the learned potential PET-MAD and D3(BJ) (82 atoms): 447 s on 16 vCPUs (AMD EPYC).", "HSE06-D3(BJ) single point, with a search for lower electronic states (82 atoms): 19 s on one H100."]}